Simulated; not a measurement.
{"formula": "Ca2MgPN", "space_group": "P4/mmm", "property": "elastic stiffness", "method": {"name": "r²SCAN, from the stresses under strains of about 2% with the atoms relaxed, at 0 K", "program": "dft", "known_error": "In our tests of r²SCAN on semiconductors and insulators without moments, the bulk modulus was typically 6% from the measured one (167 crystals), and the shear modulus 4%, mostly too high (57). The strained cells have tetrahedra with Blöchl's correction."}, "notes": ["The constants are the independent ones, in Voigt's notation, with x along a and y in the plane of a and b.", "The first three moduli are a polycrystal's, as Hill's means of Reuss's and Voigt's bounds, and they give the sound speeds and the Debye temperature. The hydrostatic bulk modulus is a single crystal's, in the limit of zero pressure. The minimum conductivity is Cahill's estimate of what vibrations alone would carry in the same solid fully disordered, at high temperature, and isn't the crystal's.", "An elastically stable crystal can still have unstable vibrations."], "caution": "The crystal's structure or ground state is in some doubt; see the notes after the results.", "structure": {"cell": {"a": 4.75, "c": 4.126}, "sites": [["Ca", "2e", 0, 0.5, 0.5], ["Mg", "1a", 0, 0, 0], ["P", "1c", 0.5, 0.5, 0], ["N", "1b", 0, 0, 0.5]], "relaxed_in": "r²SCAN", "starting_structure": "a calculated one from the Alexandria database"}, "values": {"bulk_modulus_GPa": 76.9, "shear_modulus_GPa": 64.5, "young_modulus_GPa": 151, "poisson_ratio": 0.17, "elastically_stable": true, "elastic_constants_GPa": {"C11": 170, "C12": 18.0, "C13": 34.7, "C33": 180, "C44": 66.9, "C66": 48.4}, "density_g_per_cm3": 2.67, "hydrostatic_bulk_modulus_GPa": 76.7, "bulk_modulus_bounds_GPa": [76.7, 77.1], "shear_modulus_bounds_GPa": [63.7, 65.2], "universal_anisotropy_index": 0.12, "bulk_over_shear_modulus": 1.19, "young_moduli_along_x_y_z_GPa": [162, 162, 167], "linear_compressibilities_along_x_y_z_per_TPa": [4.64, 4.64, 3.76], "longitudinal_sound_speed_km_per_s": 7.82, "transverse_sound_speed_km_per_s": 4.92, "mean_sound_speed_km_per_s": 5.41, "debye_temperature_K": 608, "minimum_lattice_thermal_conductivity_W_per_m_K": 1.4}, "ground_state": {"method": "r²SCAN", "program": "dft", "energy_above_hull_meV_per_atom": 62, "magnetic_order": "none"}, "notes_on_the_results": {"notes": ["The remaining notes are on the crystal's structure and ground state.", "In r²SCAN, a gap as narrow as this crystal's is often half the real one, or less."]}, "run_times": {"this_property": ["r²SCAN relaxation in a fixed cell for the elastic constants, 4 runs (5 atoms, 3,136 k-points, 1 step): 5 to 12 s each on 16 vCPUs, summing to 32 s."]}}